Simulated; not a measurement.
{"formula": "Pr2NiO4", "space_group": "P4_2/ncm", "property": "relaxed structure and formation energy", "method": {"name": "r²SCAN+U (U = 2.4 eV on Ni)", "program": "our DFT code", "known_error": "On oxides and halides with a U in our tests, it missed measured formation enthalpies by 0.03 eV per atom and volumes by 1% on average. Its competing phases and elements may have used any of our builds. Put on one zero, their energies agreed within 0.13 meV per atom in nine of ten, but about one magnetic run in fifty ended in another state."}, "notes": ["A learned potential took the relaxation's first steps, and DFT finished it. No distortion of lower symmetry was looked for, except any that an order of spins or orbitals brings, so the crystal may be unstable against one.", "The hull is built from a list of measured and predicted phases of these elements, in the same method. Most of those were relaxed by a learned potential and then loosely by DFT, which in a few left the potential's cell as it was.", "The energies of the metals with a U, and of O₂, F₂ and Cl₂, each have a shift that is fitted to measured formation enthalpies.", "A label such as O1 counts that element's sites, in the structure's order.", "The formation energy is relative to double hcp Pr, Ni's fitted energy and O₂'s fitted energy.", "Pr is calculated as trivalent, with its 4f electrons held in the core, so their moment and levels are left out. Its PAW file is pslibrary's, regenerated with an added f projector that was set by agreement with VASP.", "Holding 4f in the core leaves false steps in formation energy from one lanthanide to the next. In our tests against measurement, and relative to La₂O₃, the sesquioxides in plain r²SCAN are bound too weakly by 0.4 eV for each Pr, 0.25 for Nd and 0.1 for Sm, and too strongly by up to 0.1 for Tb to Er and 0.2 for Tm. Gd's and Lu's, with 4f in the valence, are 0.15 and 0.2 too weak on that scale. The steps are smaller in alloys. The energy above the hull mostly cancels these steps. A frozen 4f shell overstates the lanthanides' contraction. In our r²SCAN tests against measured cells, insulators' volumes were typically 2% too large with Pr or Nd and 1 to 2% too small with Dy to Tm, against 0.5% too large with Y, La or Lu. Pr's filled 4f level can really lie above the anions' bands, and narrow the gap greatly. Pr₂O₃'s measured optical gap is 3.9 eV (quoted by Boust et al., arXiv:2110.00400), while in our test HSE06 gave 5.3 with Pr's 4f shell frozen.", "In our tests on oxides of divalent Mn or Ni, the gap in r²SCAN with a U was mostly too narrow, by up to 1.8 eV.", "r²SCAN+U can choose the wrong magnetic order, or give one to a crystal that really has none."], "values": {"formation_energy_eV_per_atom": -2.941, "energy_above_hull_meV_per_atom": 10, "band_gap_eV": 2.43, "gap_is_direct": false, "least_direct_gap_eV": 2.94, "density_g_per_cm3": 7.17, "volume_Å3_per_atom": 13.39, "magnetic_order_without_4f_moments": "antiferromagnetic", "kind_of_order_is_decided_in_this_method": true, "net_moment_without_4f_moments_μB_per_formula_unit": 0.0, "dimensions_of_bonding": 3, "is_polar": false, "nearest_neighbours_Å": {"Ni–O": 1.95, "Pr–O": 2.33}, "neighbours": {"Pr": "9 O (7 at 2.33 to 2.69 and 2 at 3.11 Å)", "Ni": "6 O (2 at 1.95, 2 at 1.97 and 2 at 2.21 Å) [NiO₆ octahedron, uneven bonds]", "O1": "2 Ni at 1.95 Å (180° apart) and 4 Pr at 2.57 Å", "O2": "2 Ni at 1.97 Å (164° apart) and 4 Pr (2 at 2.48 and 2 at 2.69 Å)", "O3": "1 Ni at 2.21 Å and 5 Pr (1 at 2.33, 2 at 2.51 and 2 at 3.11 Å)"}, "shortest_distances_of_other_pairs_Å": {"Pr–Ni": 3.17, "Pr–Pr": 3.36, "Ni–Ni": 3.9}, "lowest_mixture_of_other_formulas": [{"formula": "Pr2O3", "space_group": "Ia-3", "share_of_atoms": 0.714, "formation_energy_eV_per_atom": -3.637, "structure_is_from": "the Materials Project"}, {"formula": "NiO", "space_group": "Fm-3m", "share_of_atoms": 0.286, "formation_energy_eV_per_atom": -1.234, "structure_is_from": "the Materials Project"}], "energy_above_that_mixture_meV_per_atom": 10}, "measured": ["Measured at an unlisted temperature: a = 5.490 Å and c = 12.170 Å (Fernández-Díaz et al., Physical Review B, 1993; COD 1006058). The relaxed volume is 2.2% larger. In the measured cell, the relaxed fractional coordinates put every atom within 0.08 Å of its measured place.", "The measured ordered moment of its Pr atoms is about 1.28 μB, at a low temperature, by neutron diffraction, on a powder (Fernandezdiaz et al., Zeitschrift für Physik B Condensed Matter, 1991). The calculation holds the 4f electrons of Pr in the core, and so leaves out their moments. The order that was measured isn't listed here, so this moment says nothing for or against the calculated order.", "Measured: volume 13.10 Å³/atom (diffraction)."], "structure": {"origin_choice": 2, "cell": {"a": 5.518, "c": 12.312}, "sites": [["Pr", "8i", 0.0125, 0.0125, 0.1361], ["Ni", "4c", 0, 0, 0.5], ["O", "4a", 0.75, 0.25, 0], ["O", "4e", 0.25, 0.25, 0.4781], ["O", "8i", 0.0426, 0.0426, 0.6776]], "relaxed_in": "r²SCAN+U (U = 2.4 eV on Ni)", "before_relaxation": {"source": "a measured one from the Crystallography Open Database", "space_group": "P4_2/ncm", "origin_choice": 2, "cell": {"a": 5.49, "c": 12.17}, "sites": [["Pr", "8i", 0.0129, 0.0129, 0.1366], ["Ni", "4c", 0, 0, 0.5], ["O", "4a", 0.75, 0.25, 0], ["O", "4e", 0.25, 0.25, 0.4719], ["O", "8i", 0.0497, 0.0497, 0.6784]]}}, "notes_on_the_results": {"notes": ["Through its 9 O, Pr shares faces with 5 Pr and 4 Ni, edges with 4 Pr, and corners with 8 Pr and 1 Ni. Through its 6 O, Ni shares faces with 8 Pr, and corners with 2 Pr and 4 Ni (Ni–O–Ni 164 to 180°).", "Another structure of this formula, a measured one (COD 1006010) in space group Cmce, lies 3 meV per atom above the crystal, which counts as a tie, and has nearly the same volume.", "The relaxed crystal is itself among the listed phases, one from the Materials Project, and the Materials Project or the COD lists a sample in its space group.", "Occupations of the d shells' natural orbitals, out of 1 for each spin, with U = 2.4 eV on Ni: Ni, majority 1.00, 0.99 × 4 and minority 0.99 × 3, 0.21, 0.14.", "The band gap is indirect, from X to Γ. The least direct gap lies at Γ."]}, "run_times": {"relaxation_and_ground_state": ["The learned potential PET-OMat, first guess at the structure, which DFT may not use (28 atoms): 8 s on 4 vCPUs (AMD EPYC).", "Our DFT code, r²SCAN+U single point, 6 runs (28 atoms): from 15 s (32 k-points, light settings) to 33 s (32 k-points, spin-polarised, light settings) on 4 vCPUs (AMD EPYC), summing to 2.6 min.", "Our DFT code, r²SCAN+U single point, 10 runs (spin-polarised): from 11 s (28 atoms, 32 k-points, light settings) to 31 s (56 atoms, 16 k-points, light settings) on 16 vCPUs (AMD EPYC), summing to 3.8 min.", "Our DFT code, r²SCAN+U relaxation, 2 runs (28 atoms, 32 k-points, spin-polarised): 20 s (7 steps) and 28 s (6 steps) on 16 vCPUs (AMD EPYC).", "Our DFT code, r²SCAN+U single point with band energies, 2 runs (28 atoms, 100 k-points, spin-polarised): 26 s (bands at 15 k-points) and 45 s (bands at 51 k-points) on 16 vCPUs (AMD EPYC).", "Together these used 1.7 vCPU-hours."]}}